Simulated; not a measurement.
{"material": "amorphous Zn₂₉In₂₇Ge₂₃Sn₂₁ oxide", "family": "amorphous oxide semiconductors", "design": {"base": "Sn", "second": "In", "second_percent": 27, "third": "Ge", "third_percent": 23, "fourth": "Zn", "fourth_percent": 29}, "nominal_atomic_percent": {"Ge": 8.93, "In": 10.49, "O": 61.17, "Sn": 8.16, "Zn": 11.26}, "method": "One cell of this glass, which learned potentials quenched from the melt and DFT then relaxed. One cell's values scatter about the glass's. Springs kept the hot anions from pairing. So fast a quench leaves more disorder than a real glass has, and the composition may really crystallise or unmix. VASP then calculated the cells in r²SCAN+rVV10 at one k-point, without spin. A cell counts as relaxed if no force is over 0.15 eV/Å. A learned potential proposes how the ions follow a strain or a field, and directions in which it slides are pinned. That can leave one cell's modulus a fifth too high. The moduli are Voigt's averages, an upper bound. Neighbours are counted within 1.32 times the cation's usual distance to its three nearest anions, and their means are over the cations. The mean bond length averages each kind of bond's median. The formation energy is from the elements' crystals and molecules, whose runs had their own cutoff and k-meshes, with no correction. The electrons' responses are plain r²SCAN's. ε∞ is from our DFT code, by perturbation theory on a 3×3×3 mesh, with the cells as VASP had relaxed them. The ions' part of κ is VASP's, with Born charges from a finite field at one k-point. The spectrum is VASP's, of independent electrons on a 3×3×3 mesh, with the empty bands raised by HSE06's shift. Tauc's line is fitted where α is 30,000 to 200,000 per cm, and no gap is given where it ends well below the cells' lowest transitions. The index is at 633 nm, from our DFT code's ε∞, with that spectrum's dispersion.", "check_against_measurements": {"summary": "Against measurements on dense films and bulk glasses of oxides and oxynitrides, this method's mean error, and its root-mean-square error in a change, were: density 1% low and 5% (45 cases); Young's modulus 18% low and 21% (29 cases); index 1% high and 3% (34 cases); dielectric constant κ 3% low and 37% (76 cases); Tauc gap 13% low and 23% (31 cases, and 1 with no value). Over amorphous materials of all sorts, they were 1% high and 2% for 50 bond lengths, and 1% high and 13% for 53 coordination numbers. No formation energy or thermal conductivity was compared. Those cases had ε∞ from VASP's finite field at one k-point, so the index and κ with our DFT code's ε∞ haven't been compared with measurements.", "properties": {"density": {"bar": "met", "least_change_taken_as_resolved": "12%"}, "Young's modulus": {"bar": "missed, with an error in a change of 21% (23% among films), against a bar of 11% and 64% for predicting no change", "least_change_taken_as_resolved": "26%"}, "refractive index": {"bar": "missed, with an error in a change of 4.1% among films, against a bar of 3.5% and 19% for predicting no change", "least_change_taken_as_resolved": "7%"}, "dielectric constant κ": {"bar": "missed, with an error in a change of 37% (45% among films), against a bar of 15% and 90% for predicting no change", "least_change_taken_as_resolved": "57%"}, "mean bond length": {"bar": "missed, with an error in a change of 2.7% among films, against a bar of 2% and 22% for predicting no change", "least_change_taken_as_resolved": "4%"}, "mean coordination number": {"bar": "missed, with an error in a change of 13% (15% among films), against a bar of 10% and 69% for predicting no change", "least_change_taken_as_resolved": "17%"}}}, "atoms_in_the_cell": {"Ge": 8, "In": 12, "O": 61, "Sn": 8, "Zn": 11}, "density_g_per_cm3": 6.019, "youngs_modulus_gpa": 100.201, "mean_coordination": 5.103, "mean_bond_length_angstrom": 2.025, "formation_energy_ev_per_atom": -1.728, "static_dielectric_constant": 13.486, "refractive_index": 2.059, "bulk_modulus_gpa": 92.787, "shear_modulus_gpa": 37.954, "electronic_dielectric_constant": 4.048, "hse06_gap_between_levels_at_gamma_ev": 2.53, "failures": [], "structure_from_the_learned_potential": {"cubic_cell_side_angstrom": 10.852, "positions_angstrom": {"Ge": [[10.643, 0.152, 3.568], [0.247, 3.908, 7.826], [6.091, 3.495, 4.002], [6.443, 2.039, 9.392], [5.662, 7.638, 7.127], [2.329, 7.838, 9.623], [0.375, 8.739, 1.115], [10.304, 5.296, 5.304]], "In": [[4.961, 9.217, 1.054], [8.711, 2.476, 5.23], [9.831, 6.025, 2.352], [5.609, 5.959, 1.78], [7.494, 9.762, 9.124], [7.209, 6.733, 4.463], [5.635, 0.379, 6.463], [8.583, 6.303, 7.765], [2.905, 3.053, 9.486], [0.518, 3.092, 2.861], [2.647, 6.361, 6.739], [3.989, 10.74, 9.177]], "O": [[10.369, 2.6, 9.001], [0.209, 9.345, 2.855], [6.8, 3.551, 5.644], [9.942, 3.707, 6.374], [2.768, 6.895, 4.74], [8.625, 5.858, 5.708], [0.599, 7.959, 10.199], [3.046, 6.446, 10.337], [9.787, 7.891, 6.961], [5.693, 9.864, 10.104], [6.867, 3.531, 8.597], [1.757, 2.914, 7.369], [6.538, 9.105, 7.334], [4.214, 4.503, 8.695], [9.48, 10.312, 9.165], [4.179, 7.32, 7.976], [4.715, 1.834, 9.757], [10.404, 1.798, 4.315], [2.516, 1.115, 5.091], [1.589, 7.612, 1.766], [0.558, 10.332, 0.36], [9.878, 5.072, 8.755], [2.675, 9.463, 4.53], [7.532, 0.77, 5.463], [6.743, 0.744, 8.237], [8.108, 8.681, 4.302], [5.799, 5.217, 3.817], [6.004, 3.851, 1.315], [3.933, 4.742, 5.99], [1.97, 3.872, 4.204], [9.644, 7.833, 1.156], [4.748, 7.773, 2.48], [6.766, 9.825, 2.01], [7.476, 1.733, 10.757], [7.738, 6.61, 2.446], [8.525, 7.78, 9.298], [10.661, 6.84, 4.268], [9.886, 4.416, 3.786], [2.561, 2.676, 0.881], [3.131, 9.215, 10.344], [1.66, 7.77, 7.978], [1.12, 1.04, 2.617], [6.481, 6.071, 7.548], [4.599, 2.624, 3.725], [3.709, 10.837, 1.77], [9.88, 2.703, 1.187], [6.085, 6.82, 10.8], [8.988, 0.028, 2.901], [0.755, 5.386, 6.591], [0.519, 4.895, 1.379], [5.514, 7.468, 5.403], [2.164, 1.026, 9.695], [8.708, 4.931, 0.525], [4.605, 2.28, 6.733], [5.317, 10.42, 4.503], [3.766, 10.365, 7.166], [3.665, 5.089, 2.03], [1.281, 4.392, 9.438], [0.888, 10.295, 7.843], [0.07, 10.201, 5.206], [7.539, 2.727, 3.267]], "Sn": [[7.871, 3.102, 1.268], [2.916, 2.934, 5.714], [1.939, 10.38, 6.165], [2.069, 0.69, 0.87], [10.426, 4.051, 10.536], [10.547, 8.746, 8.533], [5.53, 4.083, 7.216], [7.239, 10.505, 3.838]], "Zn": [[4.164, 3.179, 1.795], [0.137, 0.8, 9.096], [1.499, 7.997, 3.71], [4.824, 6.078, 9.587], [2.189, 5.883, 1.113], [4.238, 8.344, 4.243], [9.87, 8.535, 5.159], [3.633, 0.299, 3.683], [8.28, 8.682, 2.162], [3.362, 5.292, 3.91], [8.021, 6.694, 10.8]]}}, "structure_relaxed_by_dft": {"cubic_cell_side_angstrom": 10.829, "positions_angstrom": {"Ge": [[10.648, 0.144, 3.564], [0.242, 3.917, 7.812], [6.078, 3.467, 3.983], [6.436, 2.047, 9.394], [5.636, 7.628, 7.109], [2.37, 7.829, 9.538], [0.436, 8.707, 1.084], [10.248, 5.287, 5.293]], "In": [[4.97, 9.158, 1.047], [8.689, 2.447, 5.242], [9.792, 6.029, 2.35], [5.608, 5.924, 1.775], [7.477, 9.742, 9.118], [7.188, 6.761, 4.396], [5.621, 0.371, 6.453], [8.54, 6.284, 7.767], [2.89, 3.051, 9.45], [0.52, 3.087, 2.849], [2.632, 6.327, 6.71], [4.008, 10.741, 9.175]], "O": [[10.352, 2.599, 9.0], [0.212, 9.318, 2.826], [6.776, 3.505, 5.635], [9.899, 3.699, 6.37], [2.744, 6.864, 4.722], [8.566, 5.858, 5.694], [0.64, 7.946, 10.157], [3.044, 6.424, 10.278], [9.742, 7.872, 6.956], [5.691, 9.843, 10.094], [6.869, 3.535, 8.584], [1.756, 2.931, 7.351], [6.531, 9.088, 7.321], [4.205, 4.488, 8.668], [9.446, 10.302, 9.148], [4.146, 7.315, 7.963], [4.712, 1.859, 9.795], [10.367, 1.789, 4.291], [2.496, 1.096, 5.106], [1.65, 7.601, 1.762], [0.552, 10.326, 0.348], [9.855, 5.076, 8.747], [2.65, 9.426, 4.536], [7.53, 0.73, 5.479], [6.702, 0.743, 8.236], [8.076, 8.69, 4.276], [5.801, 5.195, 3.815], [6.006, 3.806, 1.353], [3.927, 4.727, 5.964], [1.953, 3.86, 4.196], [9.655, 7.833, 1.135], [4.79, 7.745, 2.505], [6.759, 9.83, 1.988], [7.492, 1.712, 10.741], [7.722, 6.576, 2.384], [8.502, 7.762, 9.306], [10.61, 6.834, 4.256], [9.846, 4.399, 3.768], [2.514, 2.685, 0.884], [3.136, 9.201, 10.312], [1.653, 7.784, 7.903], [1.156, 1.026, 2.628], [6.439, 6.054, 7.553], [4.564, 2.61, 3.731], [3.708, 10.798, 1.75], [9.893, 2.673, 1.188], [6.048, 6.835, 10.788], [8.978, 0.001, 2.885], [0.733, 5.382, 6.579], [0.503, 4.915, 1.372], [5.493, 7.451, 5.386], [2.17, 1.032, 9.664], [8.669, 4.885, 0.505], [4.584, 2.263, 6.746], [5.276, 10.409, 4.491], [3.768, 10.323, 7.171], [3.667, 5.069, 2.004], [1.283, 4.401, 9.429], [0.869, 10.286, 7.84], [0.074, 10.17, 5.203], [7.515, 2.644, 3.268]], "Sn": [[7.882, 3.071, 1.282], [2.912, 2.916, 5.696], [1.94, 10.332, 6.179], [2.073, 0.692, 0.86], [10.404, 4.052, 10.519], [10.51, 8.727, 8.524], [5.522, 4.068, 7.195], [7.188, 10.499, 3.825]], "Zn": [[4.138, 3.152, 1.785], [0.119, 0.794, 9.105], [1.468, 7.967, 3.714], [4.843, 6.048, 9.56], [2.19, 5.858, 1.073], [4.204, 8.314, 4.236], [9.812, 8.534, 5.167], [3.585, 0.288, 3.662], [8.455, 8.919, 2.11], [3.348, 5.272, 3.883], [7.994, 6.723, 0.029]]}}, "run_times": ["r²SCAN response to a field in our DFT code, 4 runs (98 to 100 atoms): 28 to 29 s each on one H100."]}